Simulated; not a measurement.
{"formula": "Ca3Cd3PdO8", "space_group": "R-3m", "property": "effective masses", "method": {"name": "r²SCAN without spin–orbit coupling or phonons, as the bare bands' conductivity masses, averaged over each edge's carriers at 300 K", "program": "The DFT code and BoltzTraP2 26.3.1", "known_error": "We have no test on the edges of a gap that may lie between d levels, whose masses depend strongly on the functional."}, "notes": ["A carrier's mass is the harmonic mean over directions.", "The distance to the next band is the least at one k-point, among the states within 0.1 eV of the edge.", "Coordinates of k are in the reciprocal axes of the conventional cell.", "The remaining notes are on the crystal's structure and ground state.", "The gap of an oxide of Zn, Cd, In or tetravalent Sn in r²SCAN is often half the real one."], "values": {"electron_mass_mₑ": 0.98, "electron_masses_by_direction_mₑ": {"in the ab plane": 0.94, "along c": 1.1}, "electron_density_of_states_mass_mₑ": 2.0, "effective_density_of_conduction_states_at_300_K_per_cm3": 6.9e+19, "conduction_bottom_at": "zone-boundary point k = (0, 0.5, 1)", "distance_to_the_next_conduction_band_eV": 0.69, "hole_mass_mₑ": 1.5, "hole_masses_by_direction_mₑ": {"in the ab plane": 1.4, "along c": 1.9}, "hole_density_of_states_mass_mₑ": 2.8, "effective_density_of_valence_states_at_300_K_per_cm3": 1.2e+20, "valence_top_at": "zone-boundary point k = (0, 0, 1.5)", "distance_to_the_next_valence_band_eV": 0.0}, "structure": {"cell": {"a": 6.664, "c": 16.016}, "sites": [["Ca", "9d", 0.5, 0, 0.5], ["Cd", "9e", 0.5, 0, 0], ["Pd", "3a", 0, 0, 0], ["O", "6c", 0, 0, 0.2487], ["O", "18h", 0.1457, 0.8543, 0.0722]], "relaxed_in": "r²SCAN", "starting_structure": "a calculated one from the Alexandria database"}, "ground_state": {"method": "r²SCAN", "program": "dft", "energy_above_hull_meV_per_atom": 0, "magnetic_order": "none"}, "notes_on_the_results": {"notes": ["Two bands meet at the valence top, to within 5 meV."]}, "run_times": {"this_property": ["r²SCAN single point with band energies (15 atoms, 50 k-points, bands at 44 k-points): 12 s on 4 vCPUs (AMD EPYC).", "r²SCAN single point with band energies, 4 runs (15 atoms, 50 k-points): from 19 s (bands at 252 k-points) to 37 s (bands at 276 k-points) on 16 vCPUs, summing to 98 s.", "BoltzTraP2, band interpolation and Boltzmann transport (15 atoms, 7 bands, 532 irreducible k-points): 7 s on 4 vCPUs (Intel Xeon).", "Together these used 27 vCPU-minutes."]}}